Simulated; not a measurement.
{"series": "Ni(dmap)* → Ni(CH3N(CH3)CH2C(CH3)O)* + H* (dmap is 1-dimethylamino-2-propoxide, C5H12NO), on the clean faces of conductors", "what_changes": "the face", "about": "These values are gathered from the members' own records, and the series may have further members that aren't given here. A pair of members is compared in the methods that have both. The methods disagree on it if two put it in opposite orders, each by more than any stated margin, and it's otherwise too close to tell if one is within that margin. Signs are counted likewise. A percentage is null where the mean size is within the margin. Agreement between methods doesn't show that they're right.", "quantities": [{"quantity": "the reaction's energy, in eV", "methods_and_checks": ["Plane-wave PAW DFT. rev-vdW-DF2 made the structures and vibrations, from starts that learned potentials proposed, and r²SCAN+rVV10, optB88-vdW and RPBE are single points on those structures. optB88-vdW is close kin to rev-vdW-DF2, so their agreement shows little, and RPBE has no dispersion, so it binds large fragments too weakly. A star marks what is adsorbed. Each fragment is alone in its cell on a clean face, where a film that grows is crowded and rough. Energies are electronic, with no zero-point energy unless they say so. Against 9 binding energies of H, O and small molecules on Ru, Rh and Ir, derived from measurements, the mean absolute error was 0.33 eV (29% of the mean size) in rev-vdW-DF2, 0.49 (43%) in r²SCAN+rVV10, 0.33 (29%) in optB88-vdW and 0.29 (25%) in RPBE. In rev-vdW-DF2, all of them were too strong. RPBE's error is mostly that of NH₃ and two alkanes, which it binds too weakly or not at all. In rev-vdW-DF2, 7 differences between them of over 0.2 eV (0.61 on average) were 25% off, and 100% had the right sign. So rev-vdW-DF2 missed our pass mark (0.2 eV and 25%, with differences under 50% off and 85% right in sign). Trends between faces are barely tested. No measured case had a halogen, a precursor or a large ligand, or was on Mo or a compound. In all 26 whole reactions that were checked against tabulated enthalpies (of metal halides, carbonyls and RuO₄), all four methods put the way from the gaseous precursor to the film too far uphill, by a mean 1.6 to 1.9 eV a molecule (47% to 57% of the mean size). Their spread doesn't show this error, and how it's shared among the steps is unknown."], "members": [{"member": "Ni(111)", "rev-vdW-DF2": 0.11, "r²SCAN+rVV10": 0.34, "optB88-vdW": 0.17, "RPBE": 0.05}, {"member": "NiAl(100)", "rev-vdW-DF2": 0.26, "r²SCAN+rVV10": 0.29, "optB88-vdW": 0.21, "RPBE": 0.34}, {"member": "NiAl(110)", "rev-vdW-DF2": 0.75, "r²SCAN+rVV10": 0.73, "optB88-vdW": 0.83, "RPBE": 0.8}, {"member": "NiSi(010)", "rev-vdW-DF2": 0.17, "r²SCAN+rVV10": 0.06, "optB88-vdW": 0.18, "RPBE": 0.48}, {"member": "NiSi(111)", "rev-vdW-DF2": 0.36, "r²SCAN+rVV10": 0.34, "optB88-vdW": 0.35, "RPBE": 0.54}, {"member": "NiSi₂(111)", "rev-vdW-DF2": 0.64, "r²SCAN+rVV10": 0.72, "optB88-vdW": 0.63, "RPBE": 0.79}, {"member": "Ni₂Al₃(10-11)", "rev-vdW-DF2": 0.43, "r²SCAN+rVV10": 0.46, "optB88-vdW": 0.37, "RPBE": 0.55}, {"member": "δ-Ni₂Si(100)", "rev-vdW-DF2": 0.35, "r²SCAN+rVV10": 0.28, "optB88-vdW": 0.5, "RPBE": 0.46}], "agreement": {"margin": 0.05, "all methods but RPBE": {"on_each_member's_sign": {"agree": 8, "disagree": 0}, "on_each_pair's_order": {"agree": 17, "disagree": 4, "too_close_to_tell": 7}}, "all methods": {"on_each_member's_sign": {"agree": 7, "disagree": 0, "too_close_to_tell": 1}, "on_each_pair's_order": {"agree": 16, "disagree": 5, "too_close_to_tell": 7}}, "r²SCAN+rVV10 against rev-vdW-DF2": {"on_each_member's_sign": {"agree": 8, "disagree": 0}, "on_each_pair's_order": {"agree": 20, "disagree": 2, "too_close_to_tell": 6}, "mean_difference": 0.0188, "mean_absolute_difference_as_percent_of_the_mean_size": 19.2, "mean_absolute_difference_in_changes_between_members_as_percent_of_their_mean_size": 45.3}, "optB88-vdW against rev-vdW-DF2": {"on_each_member's_sign": {"agree": 8, "disagree": 0}, "on_each_pair's_order": {"agree": 22, "disagree": 1, "too_close_to_tell": 5}, "mean_difference": 0.0212, "mean_absolute_difference_as_percent_of_the_mean_size": 14.0, "mean_absolute_difference_in_changes_between_members_as_percent_of_their_mean_size": 32.0}, "RPBE against rev-vdW-DF2": {"on_each_member's_sign": {"agree": 7, "disagree": 0, "too_close_to_tell": 1}, "on_each_pair's_order": {"agree": 23, "disagree": 1, "too_close_to_tell": 4}, "mean_difference": 0.118, "mean_absolute_difference_as_percent_of_the_mean_size": 34.5, "mean_absolute_difference_in_changes_between_members_as_percent_of_their_mean_size": 47.1}}}, {"quantity": "the barrier, as the rise from the reactants to the highest of them, the top and the products, in eV", "methods_and_checks": ["Plane-wave PAW DFT. rev-vdW-DF2 made the structures and vibrations, from starts that learned potentials proposed, and r²SCAN+rVV10, optB88-vdW and RPBE are single points on those structures. optB88-vdW is close kin to rev-vdW-DF2, so their agreement shows little, and RPBE has no dispersion, so it binds large fragments too weakly. A star marks what is adsorbed. Each fragment is alone in its cell on a clean face, where a film that grows is crowded and rough. Energies are electronic, with no zero-point energy unless they say so. Against 15 barriers of small molecules on Ru, Rh, Ir and NiAl, derived from measurements (three are those of functionals that match molecular beams, one of them RPBE), the mean absolute error was 0.41 eV (46% of the mean size) in rev-vdW-DF2, 0.50 (55%) in r²SCAN+rVV10, 0.35 (39%) in optB88-vdW and 0.16 (18%) in RPBE. On average rev-vdW-DF2 put the 7 from the gas 0.56 eV (77%) too low, the 5 splittings on the surface 0.29 eV (31%) too low and the 3 recombinations 0.28 eV (22%) too high. In rev-vdW-DF2, 29 differences between them of over 0.2 eV (0.87 on average) were 58% off, and 86% had the right sign. So rev-vdW-DF2 missed our pass mark (0.2 eV and 25%, with differences under 50% off and 85% right in sign). RPBE met it. Trends between faces are barely tested. No measured case had a halogen, a precursor or a large ligand, or was on Mo or a silicide. In all 26 whole reactions that were checked against tabulated enthalpies (of metal halides, carbonyls and RuO₄), all four methods put the way from the gaseous precursor to the film too far uphill, by a mean 1.6 to 1.9 eV a molecule (47% to 57% of the mean size). Their spread doesn't show this error, and how it's shared among the steps is unknown."], "members": [{"member": "Ni(111)", "rev-vdW-DF2": 0.9, "r²SCAN+rVV10": 1.04, "optB88-vdW": 0.95, "RPBE": 0.99}, {"member": "NiAl(100)", "rev-vdW-DF2": 1.39, "r²SCAN+rVV10": 1.43, "optB88-vdW": 1.43, "RPBE": 1.38}, {"member": "NiAl(110)", "rev-vdW-DF2": 1.06, "r²SCAN+rVV10": 1.1, "optB88-vdW": 1.15, "RPBE": 1.16}, {"member": "NiSi(010)", "rev-vdW-DF2": 1.5, "r²SCAN+rVV10": 1.6, "optB88-vdW": 1.52, "RPBE": 1.59}, {"member": "NiSi(111)", "rev-vdW-DF2": 1.82, "r²SCAN+rVV10": 1.94, "optB88-vdW": 1.85, "RPBE": 1.97}, {"member": "NiSi₂(111)", "rev-vdW-DF2": 1.47, "r²SCAN+rVV10": 1.57, "optB88-vdW": 1.5, "RPBE": 1.53}, {"member": "Ni₂Al₃(10-11)", "rev-vdW-DF2": 1.5, "r²SCAN+rVV10": 1.49, "optB88-vdW": 1.47, "RPBE": 1.59}, {"member": "δ-Ni₂Si(100)", "rev-vdW-DF2": 0.81, "r²SCAN+rVV10": 0.79, "optB88-vdW": 0.89, "RPBE": 0.84}], "agreement": {"margin": 0.05, "all methods but RPBE": {"on_each_member's_sign": {"agree": 8, "disagree": 0}, "on_each_pair's_order": {"agree": 24, "disagree": 0, "too_close_to_tell": 4}}, "all methods": {"on_each_member's_sign": {"agree": 8, "disagree": 0}, "on_each_pair's_order": {"agree": 24, "disagree": 1, "too_close_to_tell": 3}}, "r²SCAN+rVV10 against rev-vdW-DF2": {"on_each_member's_sign": {"agree": 8, "disagree": 0}, "on_each_pair's_order": {"agree": 25, "disagree": 0, "too_close_to_tell": 3}, "mean_difference": 0.0638, "mean_absolute_difference_as_percent_of_the_mean_size": 5.5, "mean_absolute_difference_in_changes_between_members_as_percent_of_their_mean_size": 17.5}, "optB88-vdW against rev-vdW-DF2": {"on_each_member's_sign": {"agree": 8, "disagree": 0}, "on_each_pair's_order": {"agree": 24, "disagree": 0, "too_close_to_tell": 4}, "mean_difference": 0.0387, "mean_absolute_difference_as_percent_of_the_mean_size": 3.5, "mean_absolute_difference_in_changes_between_members_as_percent_of_their_mean_size": 10.5}, "RPBE against rev-vdW-DF2": {"on_each_member's_sign": {"agree": 8, "disagree": 0}, "on_each_pair's_order": {"agree": 25, "disagree": 0, "too_close_to_tell": 3}, "mean_difference": 0.075, "mean_absolute_difference_as_percent_of_the_mean_size": 5.9, "mean_absolute_difference_in_changes_between_members_as_percent_of_their_mean_size": 13.6}}}]}